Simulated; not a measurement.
{"step": "SiH3Cl* → SiH3* + Cl*", "covered_by": "F*, 21 in the cell, or 16.9 a nm²", "face": "tetragonal WSi₂(112)", "about": "Part of a network of reactions for the thermal atomic layer deposition of WSi2 on itself. The slab was cut from the crystal at rev-vdW-DF2's lattice (a = 3.226, c = 7.858 Å), and is 8.4 Å thick, with its lowest 57% of atoms held and Si outermost. In rev-vdW-DF2 it had the lowest surface energy of 19 endings of 9 low-index faces that aren't polar, each in its smallest cell, at chemical potentials midway between those of the film's equilibria with its two neighbouring solids. In rev-vdW-DF2's tests of this slab with Cl, CO and an adatom, a finer k-mesh than the energies' moved an energy of adsorption by up to 0.005 eV (0.3%), a wider cell (where the site was the same) by 0.04 eV (2.4%), and more held layers by 0.09 eV (5.5%), where the percentages are of those energies' mean size. Its outer atoms shift off their symmetric places, in patterns that lie within 0.02 eV a cell of one another. The film is taken to be this form of the crystal, though it may grow in another, or be amorphous.", "method": "Plane-wave PAW DFT in our DFT code. rev-vdW-DF2 made the structures and vibrations, from starts that learned potentials proposed, and r²SCAN+rVV10, optB88-vdW and RPBE are single points on those structures. optB88-vdW is close kin to rev-vdW-DF2, so their agreement shows little. RPBE has no dispersion, so it binds large fragments too weakly, to the slab and to each other. A star marks what is adsorbed. Energies are electronic, with no zero-point energy unless they say so. PET-MAD ran with D3 dispersion. The slab is W24Si60, with its lowest 48 atoms held, in a cell of 1.24 nm² by 25 Å, with a dipole correction. Its k-mesh is 2×2 shifted for structures and 3×3 for energies, which are extrapolated from a Gaussian smearing of 0.2 eV. Each energy had a search for lower electronic states. rev-vdW-DF2's also tested for a magnet, and the other methods have spin only where it found one. In a bond or a structure the slab's atoms are marked (s) and the layer's (l), and z is from the slab's highest atom under the layer alone. Atoms count as bonded within 1.22 times the sum of their covalent radii plus 0.1 Å, and hollows of different stacking aren't told apart. Wavenumbers are with the slab held still, so by the reduced mass the stretch of a bond to one of its atoms is too low, by up to about half where that atom is much the lighter. The layer is held still too, so the stretch of a heavy atom's bond to one of its light atoms can be several times too low. The layer's copies are spectators, and whatever the equation names is added to them. Every structure has that same count, which stay whole on the slab but are arranged anew, and its energy is taken against the layer alone, as its own search arranged it, which needn't be the lowest way. What is added can squeeze the spectators into the rest of a small cell, which can cost more than on a wide face at this coverage. Only a metal atom that is added, bare or in a complex, may bond to spectators, and not if one of its ligands is their like. Any other bond to one counts as another species, and so as another step. Whether such a layer would form, or last at a process's temperature, isn't tested here. Each reactant and product is at its lowest found, in a cell of its own with the whole layer. But SiH3Cl* was sought by landing the free molecule, so a lower form may lie behind a barrier. A path may pass through such a form, and the values still count from the given one.", "the_layer_alone_in_rev-vdW-DF2": {"copies_by_their_bonds": {"F to 1 Si": 13, "F to 1 Si and 1 W": 4, "F to 2 Si": 4}, "it_rebuilds_the_face": "It moves atoms of the slab by up to about 1.4 Å."}, "search": "The learned potential PET-MAD began 18 scans and 40 guesses with the bonds half made, tried tops in 112 further arrangements of the spectators, and refined the lowest. DFT tried 1 of its lowest paths, and a lower one may exist. Moves between sites, of the spectators too, are taken to be faster than the step.", "known_errors": ["Against 15 barriers of small molecules on Ru, Rh, Ir and NiAl, derived from measurements (three are those of functionals that match molecular beams, one of them RPBE), the mean absolute error was 0.41 eV (46% of the mean size) in rev-vdW-DF2, 0.50 (55%) in r²SCAN+rVV10, 0.35 (39%) in optB88-vdW and 0.16 (18%) in RPBE. On average rev-vdW-DF2 put the 7 from the gas 0.56 eV (77%) too low, the 5 splittings on the surface 0.29 eV (31%) too low and the 3 recombinations 0.28 eV (22%) too high. In rev-vdW-DF2, 29 differences between them of over 0.2 eV (0.87 on average) were 58% off, and 86% had the right sign. So rev-vdW-DF2 missed our pass mark (0.2 eV and 25%, with differences under 50% off and 85% right in sign). RPBE met it. Trends between faces are barely tested. No measured case had a halogen, a precursor or a large ligand, or was on Mo or a silicide.", "That check is of clean faces. Among spectators only two values were checked, water's binding among O on Ru and CO's barrier to burning among O on Rh (with 0.44 of a layer, against the measured 0.5), and the mean absolute error was 0.18 eV (20% of the mean size) in rev-vdW-DF2, 0.33 (37%) in r²SCAN+rVV10, 0.18 (21%) in optB88-vdW and 0.27 (30%) in RPBE. These are too few for a pass.", "A lower arrangement may exist. A fragment that is no step's reactant has seldom had such a start.", "Of 161 random states and tops on covered faces, a search twice as long from another seed found one lower by over 0.1 eV for 29 (18%), by 1.12 eV at most, and only a higher one for 25. It found one for 1 of the 2 that had none.", "In 14 random cases with no spin in the narrower cells, VASP's r²SCAN+rVV10 gave the saddles' heights over their two ends within 0.008 eV of this program's on average (1.0% of their mean size), and 0.04 eV at worst."], "outcome": "The top is a saddle that was converged on DFT's forces, with a negative curvature along its mode. DFT relaxations from its two sides gave the structures before and after it. Those could stop at 0.05 eV/Å, so either may be a shelf and no true minimum.", "top_above_the_reactants_eV": {"covered": {"rev-vdW-DF2": 4.15, "r²SCAN+rVV10": 4.23, "optB88-vdW": 4.05, "RPBE": 5.21, "range": "1.16 eV, 26% of their mean size (0.18 eV without RPBE)"}, "clean": {"rev-vdW-DF2": 0.27, "r²SCAN+rVV10": 0.32, "optB88-vdW": 0.34, "RPBE": 0.45}}, "top_above_the_free_molecule_eV": {"covered": {"rev-vdW-DF2": 3.88, "r²SCAN+rVV10": 3.93, "optB88-vdW": 3.68, "RPBE": 5.33, "range": "1.65 eV, 39% of their mean size (0.25 eV without RPBE)", "signs": "agree"}, "clean": {"rev-vdW-DF2": -0.07, "r²SCAN+rVV10": -0.03, "optB88-vdW": -0.06, "RPBE": 0.6}}, "top_above_the_products_eV": {"covered": {"rev-vdW-DF2": 3.15, "r²SCAN+rVV10": 3.4, "optB88-vdW": 3.22, "RPBE": 3.46, "range": "0.31 eV, 9% of their mean size (0.25 eV without RPBE)"}, "clean": {"rev-vdW-DF2": 1.54, "r²SCAN+rVV10": 1.74, "optB88-vdW": 1.6, "RPBE": 1.76}}, "reaction_energy_eV": {"covered": {"rev-vdW-DF2": 1.0, "r²SCAN+rVV10": 0.84, "optB88-vdW": 0.83, "RPBE": 1.75, "range": "0.92 eV, 83% of their mean size (0.17 eV without RPBE)", "signs": "agree"}, "clean": {"rev-vdW-DF2": -1.28, "r²SCAN+rVV10": -1.43, "optB88-vdW": -1.26, "RPBE": -1.3}}, "rise_of_the_top_from_the_clean_face_eV": {"rev-vdW-DF2": 3.95, "r²SCAN+rVV10": 3.96, "optB88-vdW": 3.74, "RPBE": 4.74, "range": "1.00 eV, 24% of their mean size (0.22 eV without RPBE)", "signs": "agree"}, "rates": {"about": "By transition-state theory, at kT/h over the highest in free energy of the top and the two sides, with no tunnelling, diffusion or count of equivalent paths. Where two fragments meet, a constant is per site, and is to be multiplied by both coverages. The adsorbate's atoms vibrate harmonically on a rigid slab, with imaginary modes and those under 50 cm⁻¹ raised to that, which understates the entropy of what is loosely bound. They leave out the layer's own vibrations and the entropy of its arrangements.", "°C": [200, 300, 400], "forward": {"rev-vdW-DF2_zero_point_change_to_the_top_eV": -0.02, "rev-vdW-DF2_prefactor_over_the_top_at_300_°C_per_s": "1.3e+11", "log10_rate_constant_per_s": {"rev-vdW-DF2": [-32.9, -25.2, -19.8], "r²SCAN+rVV10": [-33.8, -25.9, -20.4], "optB88-vdW": [-31.8, -24.3, -19.0], "RPBE": [-44.2, -34.5, -27.7], "range": [12.4, 10.2, 8.7], "range_without_RPBE": [2.0, 1.6, 1.4]}}, "backward": {"rev-vdW-DF2_zero_point_change_to_the_top_eV": -0.02, "rev-vdW-DF2_prefactor_over_the_top_at_300_°C_per_s": "7.8e+12", "log10_rate_constant_per_s": {"rev-vdW-DF2": [-20.5, -14.6, -10.5], "r²SCAN+rVV10": [-23.1, -16.8, -12.4], "optB88-vdW": [-21.3, -15.3, -11.1], "RPBE": [-23.8, -17.4, -12.9], "range": [3.3, 2.8, 2.4], "range_without_RPBE": [2.6, 2.2, 1.9]}}, "from_the_gas": {"about": "Of an ideal gas that is trapped at every collision, and then either leaves or takes this step, on 15 sites a nm². It assumes a free way to where the path begins, which may be a ready hole in the layer, so the real chance may be orders of magnitude lower.", "collisions_per_site_and_s_at_10_Pa": [9900.0, 9000.0, 8300.0], "log10_chance_per_collision_if_the_way_in_is_free": {"rev-vdW-DF2": [-45.4, -38.0, -32.8], "r²SCAN+rVV10": [-46.0, -38.5, -33.2], "optB88-vdW": [-43.3, -36.3, -31.3], "RPBE": [-60.9, -50.8, -43.7], "range": [17.6, 14.5, 12.4], "range_without_RPBE": [2.7, 2.2, 1.9]}}}, "in_rev-vdW-DF2": {"apart": {"SiH3Cl*": "it lies clear of the slab", "Cl*": "Cl to 1 Si", "SiH3*": "Si to 1 Si"}, "along_the_path": {"before": {"eV_against_the_top_on_the_structures_mesh": -1.27, "parting_Si1–Cl5_Å": 2.12, "bonded": "no bond to the slab"}, "top": {"eV_against_the_top_on_the_structures_mesh": 0.0, "parting_Si1–Cl5_Å": 2.4, "bonded": "Si to 1 Si; Cl to 1 Si"}, "after": {"eV_against_the_top_on_the_structures_mesh": -0.74, "parting_Si1–Cl5_Å": 3.11, "bonded": "Si to 1 Si; Cl to 1 Si"}}, "at_the_top": {"bonds_to_the_slab_Å": {"Si1–Si(s)": [2.64], "Cl5–Si(s)": [2.45]}, "own_bonds_Å": {"Si1–H2": 1.49, "Si1–H3": 1.49, "Si1–H4": 1.48, "Si1–Cl5": 2.4}, "bader_charge_e": -0.03, "bader_charges_e": {"Si1": 2.38, "H2": -0.62, "H3": -0.59, "H4": -0.61, "Cl5": -0.59}, "work_function_eV": {"the_layer_alone": 6.75, "with_it": 5.9}, "wavenumbers_cm-1": "206i 76 94 142 145 178 254 506 594 836 883 962 2133 2185 2231", "to_the_nearest_spectators_Å": ["H3–F(l) 2.47", "H4–F(l) 2.82", "H3–F(l) 2.92"], "structure_Å": "Si1 0.00 0.00 1.97; H2 0.24 -0.77 3.22; H3 -1.30 -0.49 1.42; H4 0.00 1.47 2.17; Cl5 2.35 -0.24 1.51; Si(s) 0.94 -0.20 -0.49; F(l) -3.48 0.13 0.44; F(l) -0.82 3.97 1.17; F(l) -2.84 -2.18 -0.39"}}, "notes": ["The two faces' tops are bound in unlike ways, so their difference includes a change of path.", "In RPBE the reactant lies above the free molecule at this structure, so barriers and rates from that state mean little there."], "doubts": ["Some of these results are doubtful; see the notes after them."], "notes_on_the_results": {"doubts": ["SiH3Cl*, with the layer, moves an atom of the slab by about 1.41 Å, so it doesn't simply lie on the face as that was cut.", "Cl*, with the layer, moves an atom of the slab by about 1.59 Å, so it doesn't simply lie on the face as that was cut.", "SiH3*, with the layer, moves an atom of the slab by about 1.49 Å, so it doesn't simply lie on the face as that was cut.", "In rev-vdW-DF2 2 of 3 starts of SiH3* on the clean face didn't stay as they were. The lowest of those became SiH2* + H*, 0.44 eV below the given state, which may be short-lived.", "The top, with the layer, moves an atom of the slab by about 1.57 Å, so it doesn't simply lie on the face as that was cut."]}, "run_times": ["a search for a fragment's layers with the learned potential PET-MAD (113 atoms): 4,293 s on 16 vCPUs (AMD EPYC).", "anneals by molecular dynamics, and relaxations with a learned potential, and not DFT (105 atoms): 107 s on one shared H100.", "relaxations with a learned potential, and not DFT (105 atoms): 2 s on one shared H100.", "rev-vdW-DF2 relaxation of a slab in our DFT code, 5 runs (105 atoms): 83 to 108 s each on 16 vCPUs (AMD EPYC, Intel Xeon).", "rev-vdW-DF2 single point on a slab in our DFT code, with a search for lower electronic states, 3 runs (105 to 110 atoms): 23 to 266 s each on 16 vCPUs (AMD EPYC).", "a search for a fragment's poses with the learned potential PET-MAD (89 atoms): 133 s on 16 vCPUs (AMD EPYC).", "a search for a step's saddles with the learned potential PET-MAD, 2 runs (89 to 110 atoms): 1,237 to 1,488 s each on 16 vCPUs (AMD EPYC, Intel Xeon).", "a search for a fragment's poses among spectators with the learned potential PET-MAD (110 atoms): 1,218 s on 16 vCPUs (AMD EPYC).", "rev-vdW-DF2 search for a saddle and its ends in our DFT code, with the learned potential PET-MAD choosing the steps (110 atoms): 484 s on 16 vCPUs (Intel Xeon).", "r²SCAN+rVV10 single point on a slab in our DFT code, with a search for lower electronic states, 2 runs (105 to 110 atoms): 163 to 324 s each on 16 vCPUs (AMD EPYC, Intel Xeon).", "optB88-vdW single point on a slab in our DFT code, with a search for lower electronic states, 2 runs (105 to 110 atoms): 51 to 74 s each on 16 vCPUs (AMD EPYC).", "RPBE single point on a slab in our DFT code, with a search for lower electronic states, 2 runs (105 to 110 atoms): 42 to 48 s each on 16 vCPUs (AMD EPYC, Intel Xeon).", "rev-vdW-DF2 force constants of an adsorbate by finite differences in our DFT code (110 atoms): 574 s on 16 vCPUs (Intel Xeon)."]}